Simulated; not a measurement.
{"formula": "Hf6MoAl", "space_group": "I4/mmm", "property": "Bader charges", "method": {"name": "r²SCAN, with Bader's analysis of an all-electron density by linearised augmented plane waves (LAPW), on the structure that was relaxed by PAW", "program": "The DFT code, after a first analysis in the DFT code", "known_error": "LAPW is used since a first analysis by PAW showed a very flat density between the atoms. There a small change of the density can create, remove or multiply the electrons outside the atoms, and the DFT code warns that even a small error or strain can change an atom's charge by over 1 e. We give no figure for LAPW's own error, and these values are for one functional, one volume and one k-mesh, and for its default basis. A larger basis can still change or remove a faint maximum."}, "notes": ["Sites are numbered by element in the order of the structure's list, and are given only where an element's atoms differ by 0.05 e or more.", "A Bader charge is not an oxidation state: in a salt it's usually smaller, and in an alloy it also counts how the atoms share the space.", "Our own script averages the atoms' charges, and gives any maximum of the density on a bond between two like atoms of a non-metal or metalloid to those atoms.", "Electrons between the atoms, as in an electride, count as an atom's unless the density has a maximum there.", "The values leave out spin–orbit coupling."], "values": {"mean_charges_e": {"Hf": 0.38, "Mo": -1.44, "Al": -0.82}, "charges_of_unlike_sites_e": {"Hf1": 0.0, "Hf2": 0.57}, "mean_basin_volumes_Å3": {"Hf": 19.9, "Mo": 24.0, "Al": 19.4}}, "structure": {"cell": {"a": 4.57, "c": 15.609}, "sites": [["Hf", "4e", 0, 0, 0.2495], ["Hf", "8g", 0, 0.5, 0.1128], ["Mo", "2a", 0, 0, 0], ["Al", "2b", 0, 0, 0.5]], "relaxed_in": "r²SCAN", "starting_structure": "a calculated one from the Alexandria database"}, "ground_state": {"method": "r²SCAN", "program": "dft", "energy_above_hull_meV_per_atom": 47, "magnetic_order": "none"}, "notes_on_the_results": {"notes": ["LAPW finds no maxima of the density that belong to no atom, but a small change of the density could create some.", "A run by PAW on the same build, with a cutoff of 700 eV, has no electrons outside the atoms, and the same charges within 0.01 e."]}, "run_times": {"this_property": ["r²SCAN single point with Bader charges (8 atoms, 512 k-points): 50 s on 4 vCPUs (AMD EPYC).", "r²SCAN all-electron LAPW single point with Bader charges (8 atoms, 512 k-points): 1.9 min on 4 vCPUs (Intel Xeon).", "r²SCAN single point with Bader charges (8 atoms, 512 k-points, 700 eV cutoff): 45 s on 4 vCPUs (Intel Xeon).", "Together these used 14 vCPU-minutes."]}}